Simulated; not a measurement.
{"formula": "NbMnCoIr", "space_group": "Pmmm", "property": "magnetocrystalline anisotropy and orbital moments", "method": {"name": "r²SCAN with spin–orbit coupling, in the projected form, by second variation, summed by tetrahedra", "program": "dft", "known_error": "On 20 ferromagnetic metals in our tests, given their measured structures and orders, it had the measured easy direction for 16 and the anisotropy constant within a factor of two for 10, but another order can reverse its sign. r²SCAN has no unique form for spins that can tilt. On 60 random magnets with small cells, in the DFT code but with smearing, older PAW data and coarser k-meshes, the spin–orbit part in its multicollinear form, which we trust less, differed from the projected form's by a median of 21%, and had the other sign for 6. In the projected form, second variation came within 10% of self-consistent runs for 56 of the 58 of those that had both."}, "notes": ["The anisotropy field is 2K/M, the magnetic hardness is √(K/μ₀M²), and the bound on the energy product is for a coercivity as large as that field.", "With so heavy an element, second variation can be a third off a self-consistent result.", "The anisotropy is for 0 K, and includes the dipolar energy. We haven't tested the orbital moments against measurements.", "The remaining notes are on the crystal's structure and ground state.", "r²SCAN puts the magnetic metals Cr, Fe and Co too low in energy beside many of their compounds, so one that has been made can seem unstable, most of all where that element is among its competing phases.", "r²SCAN can give a metal moments that are too large, or that the real one lacks, and can choose the wrong order."], "caution": "The crystal's structure or ground state is in some doubt; see the notes after the results.", "values": {"anisotropy_constant_MJ_per_m3": 3.24, "anisotropy_energy_meV_per_magnetic_atom": 0.59, "easy_axis": "c", "hard_axis": "a", "direction_is_clear_of_the_k_point_error": true, "anisotropy_field_T": 7.1, "magnetic_hardness_parameter": 1.75, "bound_on_the_energy_product_kJ_per_m3": 264, "spin_magnetisation_T": 1.15, "orbital_moments_μB": {"spins along c": {"Nb": 0.008, "Mn": 0.05, "Co": 0.058, "Ir": 0.023}, "spins along b": {"Nb": -0.017, "Mn": 0.037, "Co": 0.056, "Ir": 0.016}}}, "structure": {"cell": {"a": 4.347, "b": 3.106, "c": 4.299}, "sites": [["Nb", "1a", 0, 0, 0], ["Mn", "1d", 0.5, 0, 0.5], ["Co", "1f", 0.5, 0.5, 0], ["Ir", "1g", 0, 0.5, 0.5]], "relaxed_in": "r²SCAN", "starting_structure": "a calculated one from the Alexandria database"}, "ground_state": {"method": "r²SCAN", "program": "dft", "energy_above_hull_meV_per_atom": 73, "magnetic_order": "ferromagnetic"}, "notes_on_the_results": {"notes": ["Spin–orbit coupling is added to the collinear state by second variation. In r²SCAN the spin moments within atomic spheres are Mn 3.78, Co 1.71, Ir 0.39 μB. The magnetic atoms are taken to be those of Mn and Co.", "The easiest direction is c. Spins along b cost 0.59 meV per magnetic atom more, and along a, the hardest, 1.19. The barrier between the first two is K = 3.24 MJ/m³, to within about 0.09 from the k-points and how they are summed.", "In meV per magnetic atom, the energy along b less that along c is made of +0.60 from spin–orbit coupling in second variation with smearing, +0.00 from removing the smearing and −0.01 from the dipolar fields between the atoms (without a sample's shape). Half the change in each element's spin–orbit energy is Nb +0.12, Mn +0.18, Co +0.01, Ir +0.24. That splits what two elements cause together equally between them, and would add up to the first part if second order were exact.", "Orbital moments are means over a site's atoms, projected on orthogonalised (Löwdin) atomic orbitals, in second variation, and positive where parallel to the atom's spin.", "The dipolar part is summed over the spin density of the run without spin–orbit coupling. It leaves out each atom's field on itself, taking an atom to be all the points that lie nearest to it.", "In its projected form, r²SCAN sees the spin density only along the direction that is being tested, so a tilt of the spins away from that direction has no exchange field.", "The finest k-mesh has 18,522 points. The directions' energies are summed on it by tetrahedra, which have no smearing but converge more slowly with the k-mesh. The density, the spin and orbital moments and the elements' shares have a Gaussian smearing of 0.1 eV. The PAW data and the cutoff, of 627 eV, are the defaults of the DFT code.", "The remaining notes are on the crystal's structure and ground state.", "The crystal's relaxation moved far from the starting structure."]}, "run_times": {"this_property": ["r²SCAN single point (4 atoms, 686 k-points, spin-polarised): 21 s on 4 vCPUs (Intel Xeon).", "NumPy and SciPy, dipolar sum over the spin density: 2 s on 4 vCPUs (Intel Xeon).", "r²SCAN single point with force-theorem magnetic anisotropy, continued from the converged state, 2 runs (4 atoms, 686 k-points, spin-polarised): 2.3 min (5,488-point k-mesh for the non-self-consistent bands) and 5.6 min (18,522-point k-mesh for the non-self-consistent bands) on 4 vCPUs (Intel Xeon).", "Together these used 33 vCPU-minutes."]}}